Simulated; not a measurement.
{"formula": "Zn4B6O13", "space_group": "I-43m", "property": "lattice thermal conductivity", "of": {"temperature_K": 600}, "method": {"name": "the phonons' Boltzmann equation with three-phonon, four-phonon and isotope scattering, and wave-like tunnelling between branches, on forces from r²SCAN", "program": "The DFT code, phono3py 4.13 and FourPhonon 1.3, with our own scripts for the force constants and the isotopes' scattering", "known_error": "In our test of r²SCAN near 300 K on 44 crystals that are bonded in three dimensions, it lay typically 13% above single crystals' measured values and 50% above polycrystals', and one in ten was off by a factor of 2. Our tests used an earlier version of our scripts."}, "notes": ["The crystal is taken as perfectly ordered, and any mixing of its elements on one kind of site, as in a solid solution, would usually lower the conductivity, and greatly if their masses differ widely.", "The conductivity is a mean over directions, for the perfect lattice as it is at 0 K, whether or not that survives to this temperature.", "The force constants were fitted to the forces in 48 randomly displaced supercells, with Born charges found by perturbation theory with r²SCAN.", "The strongest bonds set the cubic forces' share, which says little of a loosely held atom.", "The carriers' medians are weighted by the heat that each mode carries, and that of the free path needn't be the product of the other two. These medians follow whichever modes still carry the heat, so more scattering can raise them.", "Branches are counted from the lowest at each wavevector.", "The phonons' mesh has 343 wavevectors, and a listed mode's share of the heat is that of all its equivalent wavevectors together. The modes nearest Γ also stand for the longer waves that the mesh misses, so their shares, and those of the lowest frequencies, depend on the mesh.", "Tunnelling between branches is in the conductivity, and is left out of the shares of the heat and of the medians.", "The grains' walls are taken to scatter every phonon.", "An element's sites are numbered in the order in which the structure lists them.", "Wavevectors q are in the reciprocal axes of the conventional cell.", "The remaining notes are on the crystal's structure and ground state.", "The gap in r²SCAN is typically 20 to 30% too narrow, by our tests."], "values": {"conductivity_W_per_m_K": 13, "isotopically_pure_conductivity_W_per_m_K": 13, "conductivity_in_100_nm_grains_W_per_m_K": 6.7, "frequency_below_which_heat_is_carried_in_100_nm_grains_cm-1": {"50%": 98, "90%": 635}, "percent_of_heat_by_the_lowest_three_branches_in_100_nm_grains": 67, "lattice_thermal_diffusivity_mm2_per_s": 3.4, "isochoric_heat_capacity_MJ_per_m3_K": 3.78, "heat_carriers": {"median_free_path_nm": null, "median_speed_km_per_s": 4.3, "median_lifetime_ps": null, "percent_of_heat_capacity_that_carries_half_the_heat": null}, "frequency_below_which_heat_is_carried_cm-1": {"50%": 77, "90%": 398}, "percent_of_heat_by_frequency_cm-1": {"0 to 100": 72, "100 to 200": 14, "200 to 300": 3, "300 to 400": 1, "400 to 500": 2, "500 to 600": 3, "600 to 700": 3, "over 700": 3}, "percent_of_heat_by_branch": {"1": 36, "2": 28, "3": 20, "4": 0, "5": 0, "6": 1, "7 to 69": 15}, "modes_that_carry_the_most_heat": [{"branch": 1, "at": "q = (1/7, 1/7, 0)", "equivalent_wavevectors": 12, "frequency_cm-1": 40, "speed_km_per_s": 4.3, "lifetime_ps": null, "percent_of_heat": null}, {"branch": 2, "at": "q = (1/7, 1/7, 0)", "equivalent_wavevectors": 12, "frequency_cm-1": 44, "speed_km_per_s": 4.6, "lifetime_ps": null, "percent_of_heat": null}, {"branch": 3, "at": "q = (1/7, 1/7, 0)", "equivalent_wavevectors": 12, "frequency_cm-1": 78, "speed_km_per_s": 8.2, "lifetime_ps": null, "percent_of_heat": null}, {"branch": 1, "at": "q = (2/7, 1/7, 1/7)", "equivalent_wavevectors": 24, "frequency_cm-1": 69, "speed_km_per_s": 4.0, "lifetime_ps": null, "percent_of_heat": null}, {"branch": 2, "at": "q = (2/7, 1/7, 1/7)", "equivalent_wavevectors": 24, "frequency_cm-1": 71, "speed_km_per_s": 4.0, "lifetime_ps": null, "percent_of_heat": null}, {"branch": 3, "at": "q = (2/7, 1/7, 1/7)", "equivalent_wavevectors": 24, "frequency_cm-1": 128, "speed_km_per_s": 6.6, "lifetime_ps": null, "percent_of_heat": null}, {"branch": 1, "at": "q = (2/7, 2/7, 0)", "equivalent_wavevectors": 12, "frequency_cm-1": 77, "speed_km_per_s": 3.8, "lifetime_ps": null, "percent_of_heat": null}, {"branch": 3, "at": "q = (2/7, 0, 0)", "equivalent_wavevectors": 6, "frequency_cm-1": 105, "speed_km_per_s": 7.3, "lifetime_ps": null, "percent_of_heat": null}], "heat_capacity_weighted_anharmonic_linewidth_percent_of_frequency": 1.9, "cubic_forces_at_classical_thermal_displacements_percent_of_harmonic": 15, "four_phonon_percent_of_heat_carrying_phonons_scattering": 9, "tunnelling_percent_of_conductivity": 7}, "structure": {"cell": {"a": 7.462}, "sites": [["Zn", "8c", 0.1527, 0.1527, 0.1527], ["B", "12d", 0.25, 0.5, 0], ["O", "2a", 0, 0, 0], ["O", "24g", 0.14, 0.14, 0.4151]], "relaxed_in": "r²SCAN", "starting_structure": "a measured one from the Crystallography Open Database"}, "ground_state": {"method": "r²SCAN", "program": "dft", "energy_above_hull_meV_per_atom": 0, "magnetic_order": "none"}, "notes_on_the_results": {"notes": ["The isotopes' scattering is by Tamura's formula, with each atom's density of modes from our own sum over 14,492 wavevectors, in place of phono3py's widths. The Boltzmann equation's time includes two further solutions that were made as checks.", "The conductivity may not be converged, since the mesh of phonons has only 343 wavevectors.", "In a piezoelectric crystal single modes' lifetimes are sensitive to the dynamical quadrupoles, which are left out. So the listed modes have no lifetimes or shares of the heat, and only the speed is given for the carriers.", "The conductivity would be 11% higher without four-phonon scattering, and 1% lower in the relaxation-time approximation.", "Our own correction for the longest sound waves, which phono3py's mesh samples poorly, gives 21% of the conductivity.", "Tunnelling isn't calculated again for the mean values without four-phonon scattering, with one isotope of each element and in grains, but is held at 0.92 W/(m K).", "By the fitted force constants, the lowest optical mode at Γ is 137 cm⁻¹, with 84% of its kinetic energy on Zn and 14% on O (14% on O2); and the lowest mode of the waves that double the cell, at N, is 110 cm⁻¹, with 68% of its kinetic energy on Zn and 24% on O (24% on O2).", "A separate calculation of its harmonic spectrum, by frozen waves, found no imaginary mode at its own wavevectors."]}, "run_times": {"this_property": ["Drawing of randomly displaced supercells: 3 s on 4 vCPUs (AMD EPYC).", "r²SCAN single point, 44 runs: from 7 s (92 atoms, 4 k-points) to 23 s (115 atoms, 9 k-points) on 16 vCPUs (AMD EPYC), summing to 7.9 min.", "r²SCAN single point, 8 runs: from 14 s (69 atoms, 4 k-points) to 19 s (115 atoms, 2 k-points) on 4 vCPUs (AMD EPYC), summing to 2.1 min.", "r²SCAN DFPT permittivity and Born charges with their ground state (23 atoms, 4×4×4 k-mesh, further k-points of its own for the field's response): 8 s on 16 vCPUs (AMD EPYC).", "phono3py and FourPhonon, phonon Boltzmann transport with three-phonon scattering and randomly sampled four-phonon processes, after a fit of force constants to given forces (23 atoms, 343 three-phonon q-points): 2.9 min on 16 vCPUs (AMD EPYC).", "Together these used 3.0 vCPU-hours."]}}